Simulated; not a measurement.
{"formula": "CoP", "space_group": "Pnma", "property": "relaxed structure and ground state", "method": {"name": "r²SCANh", "program": "dft", "in_general": "The crystal is relaxed with density functional theory in a plane-wave PAW code, using r²SCANh, a hybrid of r²SCAN with a tenth of exact exchange, with spin. DFT starts from a learned potential's guess (PET-MAD or PET-OMat) where that lies near the starting structure, and from the starting structure too where the guess goes far. A few collinear magnetic orders are tried wherever a moment survives, and the relaxation keeps the starting symmetry unless such an order lowers it. All this is at 0 K, for perfectly ordered crystals, without zero-point energy, spin–orbit coupling, a Hubbard U or long-range dispersion forces. Here r²SCAN relaxes each crystal first and searches its magnetic orders. r²SCANh then relaxes it again on a coarser k-mesh, and its energy is corrected to the usual mesh by the change that r²SCAN shows between the two. That leaves an error of about 2 meV per atom in an insulator, and up to 20 in a metal. Where both functionals give a crystal no moments and a gap of over 0.15 eV, and r²SCAN shows that the coarser mesh displaces its structure, that is corrected in the same way.", "caveats": ["In a magnetic alloy or element, r²SCANh has several states of the d orbitals, and one of lower symmetry may lie below this one. In our tests in HSE06 one did in four of eight such metals, by 0.04 to 0.21 eV per atom. Opposed spins can themselves lower the symmetry and reach such a state, so the difference between the two orders may be off by as much.", "The hcp Co that was compared keeps the crystal's symmetry. In our tests in HSE06, a state of its d orbitals with lower symmetry lay up to 0.11 eV per atom below that, though still above fcc Co."]}, "notes": ["In a magnetic alloy or element, r²SCANh has several states of the d orbitals, and one of lower symmetry may lie below this one. In our tests in HSE06 one did in four of eight such metals, by 0.04 to 0.21 eV per atom. Opposed spins can themselves lower the symmetry and reach such a state, so the difference between the two orders may be off by as much.", "r²SCANh began from r²SCAN's result, and ran on a coarser k-mesh. Its energy is corrected to the usual mesh by the change that r²SCAN shows between the two, which in a metal leaves it uncertain by 5 to 20 meV per atom.", "The hcp Co that was compared keeps the crystal's symmetry. In our tests in HSE06, a state of its d orbitals with lower symmetry lay up to 0.11 eV per atom below that, though still above fcc Co."], "values": {"volume_Å3_per_atom": 11.14, "density_g_per_cm3": 6.7, "formation_energy_eV_per_atom": -0.403, "band_gap_eV": 0.0, "magnetic_order": "ferromagnetic", "net_spin_moment_μB_per_formula_unit": 0.31, "largest_atomic_spin_moment_μB": 0.36}, "structure": {"cell": {"a": 5.01, "b": 3.229, "c": 5.509}, "sites": [["Co", "4c", -0.0027, 0.25, 0.2014], ["P", "4c", 0.1905, 0.25, 0.5798]], "relaxed_in": "r²SCANh", "starting_structure": "a measured one from the Crystallography Open Database", "before_relaxation": {"space_group": "Pnma", "cell": {"a": 5.076, "b": 3.281, "c": 5.599}, "sites": [["Co", "4c", 0.005, 0.25, 0.2], ["P", "4c", 0.19, 0.25, 0.57]]}}, "measured": ["Measured at an unlisted temperature: a = 5.076 Å, b = 3.281 Å and c = 5.599 Å (Wyckoff, Crystal Structures, volume 1, 1963; COD 9008928). The relaxed volume is 4.4% smaller. In the measured cell, the relaxed fractional coordinates put every atom within 0.06 Å of its measured place."], "notes_on_the_results": {"notes": ["Relaxed CoP: space group Pnma, 8 atoms in the primitive cell, 11.14 Å³ per atom, 6.70 g/cm³", "Neighbours: Co has 6 P at 2.18 to 2.35 Å and 4 Co (2 at 2.56 and 2 at 2.74 Å) [CoP₆ octahedron, angles 72 to 105°]. P has 6 Co at 2.18 to 2.35 Å.", "Formation energy: −0.403 eV per atom, from ferromagnetic fcc Co (space group Fm-3m; r²SCANh puts this form 136 meV per atom lower than hcp Co) and black P (space group Cmce; measured enthalpies usually start from red P or else from white P, which lies higher).", "Magnetism: undecided, since r²SCANh can't rank its best parallel and opposed orders. The results here are for the one that is ferromagnetic, with a net moment of 0.31 μB per formula unit (μ₀M = 0.163 T). The moments within atomic spheres, whose radii are about 0.4 of each atom's shortest bond and so grow with it, are Co 0.36 μB. r²SCAN searched the magnetic orders from 13 collinear starts, and its best with opposed spins was then relaxed in r²SCANh too. In r²SCANh that lies 9.6 meV per Co above parallel spins, give or take 40 on these k-meshes, which is too little to rank them. The order that can't be ranked against this one has a net moment. In r²SCAN itself, the best order with opposed spins lies 6.6 meV per Co above parallel spins.", "r²SCAN had relaxed the crystal to 11.30 Å³ per atom.", "Band gap (r²SCANh): none, so it is a metal. The run keeps the crystal's symmetry, so it would miss a gap that needs orbitals or charges to order."]}, "run_times": {"this_calculation": ["r²SCAN single point, 17 runs: from 7 s (8 atoms, 90 k-points, spin-polarised) to 67 s (16 atoms, 192 k-points, spin-polarised, light settings) on 4 vCPUs, summing to 5.5 min.", "r²SCAN single point, 5 runs (spin-polarised): from 5 s (16 atoms, 200 k-points, light settings) to 72 s (16 atoms, 504 k-points) on 16 vCPUs, summing to 1.9 min.", "r²SCAN single point (16 atoms, 192 k-points, spin-polarised, light settings): 3 s on one H100 GPU.", "r²SCAN relaxation, 2 runs (8 atoms, 400 k-points, 6 steps): 16 s and 29 s (spin-polarised) on 4 vCPUs (Intel Xeon 6975P-C).", "r²SCAN relaxation, 4 runs (16 atoms, spin-polarised): from 14 s (240 k-points, 6 steps) to 38 s (504 k-points, 4 steps) on 16 vCPUs (AMD EPYC), summing to 89 s.", "r²SCAN relaxation, 2 runs (16 atoms, spin-polarised): 4 s (200 k-points, 3 steps) and 4 s (504 k-points, 4 steps) on one H100 GPU.", "r²SCAN single point, 2 runs (8 atoms, 360 k-points, spin-polarised, light settings): 73 s to 1.7 min each on 4 vCPUs (Intel Xeon).", "r²SCANh single point, 6 runs: from 58 s (8 atoms, 160 k-points) to 12 min (16 atoms, 80 k-points, spin-polarised) on 16 vCPUs, summing to 24 min.", "r²SCANh relaxation, 2 runs (spin-polarised, 6 steps): 4.5 min (8 atoms, 160 k-points) and 28 min (16 atoms, 80 k-points) on 16 vCPUs.", "Together these used 17 vCPU-hours and 11 s of an H100."]}}